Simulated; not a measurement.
{"property": "XPS core-level shifts at a defect", "host": "zinc-blende AlAs", "formula": "AlAs", "space_group": "F-43m", "defect": "C on a site of As next to an interstitial H", "symbol": "C_As–H_i(-2)", "charge": -2, "series": ["Core-level shifts of C in zinc-blende AlAs", "Core-level shifts of the host's atoms around a guest on a site of As next to an interstitial H in zinc-blende AlAs"], "method": "Every value is calculated by DFT, and not measured, in the plane-wave PAW program VASP 6.6.1. The cell has 216 sites, on a lattice from r²SCAN in our DFT code, with one mean-value k-point, a cutoff of 410 eV and the PAW files Al_GW, As_GW, C and H. The start is the lowest state of this charge in an earlier search of many sites, shapes and spins, in r²SCAN and HSE06. Its relaxation is in the meta-GGA r²SCAN, as a closed shell. That state's bonds, charges and core levels are used to choose at most three atoms, within 5.5 Å of the defect. On that structure, r²SCAN, the screened hybrid HSE06 and the GGA PBEsol give each one's binding energy as the difference of two total energies (ΔSCF), without and with a whole core hole. Its electron leaves the cell, the valence electrons relax, and the atoms and the other core electrons are held. The hole has no spin, and there is no spin–orbit coupling. Such an energy holds a constant of the PAW file, so only its shift is given, from a reference in the same supercell. Our own code aligns each cell with the perfect one by its far atoms' core levels, and takes out the potential of a charged defect's images, as Kumagai and Oba's point charges (Phys. Rev. B 89, 195205) in the crystal's calculated static permittivity. Bader charges are from critic2, with the smooth valence density summed in the whole density's basins, so they can differ from all-electron ones. The warm-ups start from neutral atoms' density, which in a charged cell draws a harmless warning from VASP's mixer (BRMIX).", "definitions": "A positive shift is to a higher binding energy. It's that between two peaks of one sample, with one Fermi level, in the limit of few defects. A defect that moves the Fermi level also moves all the peaks together, which isn't counted. A charged defect's own potential is counted, with no screening by free carriers or by a nearby defect of the other sign. The initial-state part is from the Kohn–Sham core level in the ground state, and the screening part is the rest, which is negative where the electrons screen the hole better than at the reference. The final state is the one that an SCF with a closed shell reached, and there are no satellites, widths or intensities. Few atoms lie beside a dilute defect, so a shift doesn't show that its peak could be seen. A small v is a vacancy.", "lab_check": "This method missed its lab check, whose mark was a mean miss of 25%. On 36 shifts of a host's atom with one or two known bonds changed, r²SCAN's mean miss was 0.63 eV, or 56% of the measured shifts' mean size (59% in HSE06 and 52% in PBEsol). Of the 34 that were measured at 0.3 eV or more, it gave 33 the right sign and 1 almost no shift, but it gave the smaller shift of Si–H in silicon the wrong sign. All are lines of O, C, Si, Ge or As, so no metal's line was checked, and none was measured at a lone defect in a bulk crystal. They are of the same bond at a surface, at an interface or in a film, where its strain, screening and charge differ. Our shift was too large in 13 of the 14 where our defect was charged (mostly O–H), and too small in 15 of the 22 where it was neutral. On 6 shifts between two forms of a guest, mostly in heavily doped or implanted samples, r²SCAN's mean miss was 2.55 eV (89%), with every sign right. Most of that miss is from two shifts in SiO₂ between forms of opposite charge, which it made about 2.5 times too large.", "known_error": "In our tests in r²SCAN, a cell about twice as large moved 35 shifts at 16 charged defects by a mean 0.02 eV (1.5% of their mean size) and at most 0.08, and 12 shifts at 6 neutral ones by a mean 0.04 eV (6%) and at most 0.15, at a deep defect in silicon. A cutoff of 600 eV with harder PAW files for the light elements moved 20 shifts by a mean 0.01 eV (0.7%). Like atoms' core levels in the perfect cells differ by up to 0.04 eV, and mostly by under 0.01, so a shift of under 0.1 eV means little. Searching 61 defects again, with three times the random moves, found a lower state at 7 of their 183 stable charges (4%).", "notes": ["H has no core level.", "With one k-point, atoms that should be alike beside a deep defect in silicon can differ in their places and shifts, and the most shifted of them is the one given. This host has shown the same error.", "In our tests on a few gas molecules, the frozen core of this PAW file for Al put two Al 2p shifts a mean 0.15 eV (12%) off all-electron ΔSCF's in PySCF.", "This PAW file for As freezes the shallow 3d shell that holds the hole, which can put its shifts off, above all beside O or F. "], "lines": [{"line": "C 1s", "atom": "C2", "which": "the defect's own C", "neighbours_in_r²SCAN": "4 Al at 1.97 to 2.02 Å", "Bader_charge_in_r²SCAN_e": -2.76, "against": "the line of C_As(-1) in the same crystal", "shift_eV": {"r²SCAN": -0.77, "HSE06": -0.77, "PBEsol": -0.7}, "agreement_between_methods": "The three methods agree on the sign. They span 0.07 eV, or 9% of their mean size.", "parts_in_r²SCAN_eV": {"initial_state": -0.77, "screening": 0.0}, "alignment_and_images_included_in_r²SCAN_eV": -0.22, "reference_sites_in_r²SCAN": [{"neighbours": "4 Al at 2.01 to 2.02 Å", "Bader_charge_e": -2.78}]}, {"line": "Al 2p", "atom": "Al4", "which": "the Al whose bonds the defect changes most, or one of several such, which is on or near a site of its own, 1.8 Å from the nearest part of the defect", "neighbours_in_r²SCAN": "1 H at 1.79 Å, 1 C at 2.02 Å, 3 As at 2.53 to 2.74 Å and 1 Al at 2.79 Å", "Bader_charge_in_r²SCAN_e": 2.11, "against": "the line of Al in the perfect crystal", "shift_eV": {"r²SCAN": -0.83, "HSE06": -0.81, "PBEsol": -0.79}, "agreement_between_methods": "The three methods agree on the sign. They span 0.04 eV, or 5% of their mean size.", "parts_in_r²SCAN_eV": {"initial_state": -0.95, "screening": 0.12}, "alignment_and_images_included_in_r²SCAN_eV": -0.47, "reference_sites_in_r²SCAN": [{"neighbours": "4 As at 2.46 Å", "Bader_charge_e": 1.99}]}, {"line": "As 3d", "atom": "As14", "which": "of the As at and around the defect, the one with the largest initial-state shift, which is on or near a site of its own, 3.8 Å from the nearest part of the defect", "neighbours_in_r²SCAN": "4 Al at 2.44 to 2.74 Å", "Bader_charge_in_r²SCAN_e": -1.93, "against": "the line of As in the perfect crystal", "shift_eV": {"r²SCAN": -0.88, "HSE06": -0.89, "PBEsol": -0.83}, "agreement_between_methods": "The three methods agree on the sign. They span 0.06 eV, or 7% of their mean size.", "parts_in_r²SCAN_eV": {"initial_state": -0.83, "screening": -0.05}, "alignment_and_images_included_in_r²SCAN_eV": -0.46, "reference_sites_in_r²SCAN": [{"neighbours": "4 Al at 2.46 Å", "Bader_charge_e": -1.99}]}], "structure_in_r²SCAN": {"shape": "One H lies between the sites, with 2 Al at 1.79 Å. One C lies on a 4-fold site of As, with 4 Al at 1.97 to 2.02 Å. Those two atoms are 2.58 Å apart. Of the host's other atoms, these have drawn together: Al–Al from 4.02 to 2.79 Å.", "largest_force_eV_per_Å": 0.02, "triplet_above_the_closed_shell_at_this_structure_and_k_point_eV": 2.03, "nearest_and_most_shifted_atoms": {"columns": "atom, x, y and z (Å from the defect's middle), Bader charge (e), and initial-state shift (eV; Al 2p, As 3d and C 1s) from its own site in the perfect crystal, or for one of the defect's own atoms from its reference", "rows": ["H1 1.289 0.000 -0.001 -0.81 –", "C2 -1.289 0.000 0.001 -2.76 -0.77", "Al3 0.170 0.987 -0.987 +2.11 -0.95", "Al4 0.167 -0.989 0.990 +2.11 -0.95", "Al5 -2.388 -1.156 -1.154 +2.07 -0.82", "Al6 -2.388 1.155 1.156 +2.07 -0.82", "Al7 3.001 -1.419 -1.420 +1.99 -0.67", "Al8 3.001 1.421 1.419 +1.99 -0.67", "As9 1.592 -2.831 0.001 -1.97 -0.75", "As10 1.592 0.000 2.831 -1.97 -0.75", "As11 1.593 0.003 -2.833 -1.97 -0.75", "As12 1.593 2.834 -0.003 -1.97 -0.75", "As13 4.453 0.001 -0.001 -1.98 -0.52", "As14 -1.100 -2.706 2.707 -1.93 -0.83", "As15 -1.096 2.706 -2.705 -1.93 -0.82", "As16 -3.955 -0.013 -2.772 -1.99 -0.61"]}, "references": {"C_As(-1)": "One C lies on a 4-fold site of As, with 4 Al at 2.01 to 2.02 Å."}, "primitive_cell_Å": ["2.8394 -2.8394 0.0000", "-2.8394 0.0000 -2.8393", "2.8394 2.8394 0.0000"], "supercell_matrix": [[-3, -6, -3], [-3, 0, 3], [-3, 0, -3]], "nearest_image_Å": 17}, "run_times": ["r²SCAN relaxation in VASP, with core levels and a triplet's single point, 2 runs (216 to 217 atoms): 1,531 to 1,560 s each on 16 vCPUs (AMD EPYC).", "r²SCAN relaxation of the perfect cell in VASP, with core levels (216 atoms): 523 s on 16 vCPUs (AMD EPYC).", "r²SCAN single point in VASP, and its Bader charges in critic2, 3 runs (216 to 217 atoms): 444 to 734 s each on 16 vCPUs (AMD EPYC).", "r²SCAN single points without a core hole and with each, in VASP, from a semilocal warm-up, 4 runs (216 to 217 atoms): 763 to 1,515 s each on 16 vCPUs (AMD EPYC, Intel Xeon).", "HSE06 single point without a core hole, in VASP, from a semilocal warm-up, 3 runs (216 to 217 atoms): 1,238 to 2,268 s each on 16 vCPUs (AMD EPYC).", "HSE06 single point with a core hole, in VASP, from a semilocal warm-up, 6 runs (216 to 217 atoms): 1,483 to 2,456 s each on 16 vCPUs (AMD EPYC, Intel Xeon).", "PBEsol single points without a core hole and with each, in VASP, from a semilocal warm-up, 4 runs (216 to 217 atoms): 350 to 711 s each on 16 vCPUs (AMD EPYC, Intel Xeon).", "PBEsol single point without a core hole, in VASP, from a semilocal warm-up (216 atoms): 235 s on 16 vCPUs (AMD EPYC)."]}